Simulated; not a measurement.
{"formula": "Cs2AgTaS4", "space_group": "Fddd", "property": "Seebeck coefficient against doping and temperature", "of": {"carriers": "holes"}, "method": {"name": "Boltzmann equation at a constant relaxation time, on r²SCAN's bands with spin–orbit coupling and without rVV10", "program": "The DFT code and BoltzTraP2 26.3.1", "known_error": "In our only tests with gaps over 1 eV in r²SCAN, on three oxides and TiCoSb, whose gaps reach 2.2 eV, it fell short of all 14 measured coefficients, typically by a third. Our checks add no k-points between the lines that a note describes, so a value can occasionally be off by several times what they show, above all where many bands cross near an edge, as in a supercell."}, "notes": ["Each mass is that of one parabolic band with as many holes and the same conductivity or Seebeck coefficient.", "While one sign of carrier conducts, the coefficient depends on how the relaxation time changes with energy, and not on its length. The second set of values has scattering in proportion to the density of states, which in doped crystals missed measurements by more, nearly always falling short, and sometimes had the wrong sign.", "Doping only moves the Fermi level in the static crystal's bands, which is crude at 10²¹ per cm³. Phonon drag and polarons are left out, and whether the crystal can be so doped or so heated isn't calculated.", "The remaining notes are on the crystal's structure and ground state.", "r²SCAN+rVV10 puts Cu's and Ag's filled d levels too high, so such a compound's gap is typically 0.6 to 1.1 eV too narrow, and can close."], "caution": "Some of these results are doubtful; see the notes after them.", "structure": {"origin_choice": 2, "cell": {"a": 5.954, "b": 14.031, "c": 24.372}, "sites": [["Cs", "16g", 0.125, 0.125, 0.4452], ["Ag", "8a", 0.125, 0.125, 0.125], ["Ta", "8b", 0.125, 0.125, 0.625], ["S", "32h", 0.0907, 0.2789, 0.9297]], "relaxed_in": "r²SCAN+rVV10", "starting_structure": "a measured one from the Crystallography Open Database"}, "values": {"net_doping_per_cm3": [1e+18, 1e+19, 1e+20, 1e+21], "seebeck_coefficient_microvolt_per_K": {"300 K": [693, 495, 298, 106], "600 K": [754, 556, 358, 162], "900 K": [789, 590, 392, 195]}, "seebeck_coefficient_with_scattering_by_density_of_states_microvolt_per_K": {"300 K": [672, 474, 282, 114], "600 K": [742, 543, 345, 147], "900 K": [773, 574, 376, 177]}, "seebeck_coefficient_by_axis_microvolt_per_K": {"a": {"300 K": [704, 506, 309, 114], "600 K": [762, 564, 365, 168], "900 K": [795, 596, 398, 200]}, "b": {"300 K": [649, 451, 252, 56], "600 K": [705, 507, 308, 114], "900 K": [741, 543, 345, 149]}, "c": {"300 K": [657, 459, 265, 100], "600 K": [740, 542, 345, 156], "900 K": [786, 587, 389, 196]}}, "conductivity_over_relaxation_time_1e18_per_ohm_m_s": {"300 K": [0.013, 0.13, 1.3, 11], "600 K": [0.011, 0.11, 1.1, 10], "900 K": [0.0099, 0.099, 0.98, 9.3]}, "conductivity_over_relaxation_time_by_axis_1e18_per_ohm_m_s": {"a": {"300 K": [0.03, 0.3, 3.0, 30], "600 K": [0.028, 0.28, 2.8, 27], "900 K": [0.026, 0.26, 2.6, 25]}, "b": {"300 K": [0.0075, 0.074, 0.71, 4.3], "600 K": [0.0044, 0.044, 0.43, 3.2], "900 K": [0.0031, 0.031, 0.31, 2.5]}, "c": {"300 K": [0.00053, 0.0053, 0.05, 0.37], "600 K": [0.00039, 0.0039, 0.038, 0.34], "900 K": [0.00033, 0.0033, 0.033, 0.3]}}, "fermi_level_below_the_valence_band_top_eV": {"300 K": [-0.15, -0.09, -0.03, 0.06], "600 K": [-0.35, -0.23, -0.1, 0.04], "900 K": [-0.56, -0.38, -0.2, 0.0]}, "conductivity_mass_in_electron_masses": {"300 K": [2.2, 2.2, 2.2, 2.5], "600 K": [2.5, 2.5, 2.6, 2.7], "900 K": [2.9, 2.9, 2.9, 3.0]}, "seebeck_mass_in_electron_masses": {"300 K": [4.7, 4.7, 4.6, 3.9], "600 K": [3.8, 3.8, 3.7, 3.4], "900 K": [3.3, 3.3, 3.3, 3.1]}, "highest_power_factor_over_relaxation_time_1e10_W_per_m_K2_s": {"300 K": 16, "600 K": 27, "900 K": 35}, "doping_at_that_power_factor_per_cm3": {"300 K": 4e+20, "600 K": 8e+20, "900 K": 1e+21}, "seebeck_coefficient_at_that_power_factor_microvolt_per_K": {"300 K": 175, "600 K": 178, "900 K": 195}, "gap_of_these_bands_eV": 2.83}, "ground_state": {"method": "r²SCAN+rVV10", "program": "dft", "energy_above_hull_meV_per_atom": 0, "magnetic_order": "none"}, "notes_on_the_results": {"notes": ["The bands have a gap of 2.83 eV, against a gap of 2.87 eV without spin–orbit coupling.", "The sums count the calculated bands' states within 1.2 eV of the band edges, with BoltzTraP2's limit on the Fermi function's argument (fd._FD_XMAX) set to 60. For the second set, our script finds the mean squared velocity at each energy in bins of 0.005 meV, on up to eight randomly shifted k-meshes.", "BoltzTraP2 interpolated the bands from 509 k-points that symmetry leaves distinct, and misses further points near the edges by about 1 meV. The crystal's lattice planes lie up to 12.2 Å apart, so each k-point near a band edge was put on a line of 16 across the zone, at right angles to those planes. As a check, the sums were repeated with lines of half as many, and with a Fourier series that is smoother from one line to the next, each time with other random shifts. That changes the given tables of Seebeck coefficients and conductivities by 2% or less, with a coefficient's size taken as at least 86 μV/K and at most 500.", "The values without an axis are for grains of all orientations side by side. It can conduct under 5% as well along c as it does at best, so the coefficient there is of little use.", "The highest power factor is sought among the dopings of 10¹⁷ to 10²¹ per cm³ that give the coefficient the carriers' own sign, and leave the Fermi level within 0.5 eV of the gap. At 900 K it is still rising at one of those limits."]}, "run_times": {"this_property": ["r²SCAN single point, 2 runs (16 atoms): 13 s (20 k-points) and 31 s (80 k-points) on 4 vCPUs (AMD EPYC).", "r²SCAN single point with band energies, 3 runs (16 atoms, 20 k-points): from 12 s (bands at 45 k-points) to 12 s (bands at 52 k-points) on 16 vCPUs (AMD EPYC), summing to 36 s.", "r²SCAN+SOC single point with band energies, 3 runs (16 atoms, 20 k-points): from 28 s (bands at 23 k-points) to 95 s (bands at 112 k-points) on 16 vCPUs (AMD EPYC), summing to 2.6 min.", "r²SCAN+SOC single point with band energies, 2 runs (16 atoms, 20 k-points, bands at 193 k-points): 5.8 to 8.1 min each on 16 vCPUs (Intel Xeon).", "BoltzTraP2, band interpolation and Boltzmann transport, 3 runs (16 atoms, 17 bands): from 13 s (277 irreducible k-points) to 20 s (509 irreducible k-points) on 4 vCPUs (AMD EPYC), summing to 53 s.", "Together these used 4.7 vCPU-hours."]}}